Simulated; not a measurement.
{"title": "HBr splitting its H–Br bond, from starts over Y and O, on fluorinated bixbyite Y₂O₃(111), with 9.3 F per nm²", "sort": "an etchant's dissociation", "process": "chemical etching, by neutral molecules or atoms in a vacuum, with no ions, light or solvent", "equation": "the surface + HBr(g) → Br (on 1 Y) + H (on 1 O)", "notation": "A star marks an atom that is bound to the rest of the solid, a dot a dangling bond, and (g) one molecule or atom in the gas.", "surface": "fluorinated bixbyite Y₂O₃(111), with 9.3 F per nm².", "molecules": ["HBr, hydrogen bromide"], "series": [{"series": "A molecule parts over two of the surface's atoms (the proton's relay: none; the surface: fluorinated bixbyite Y₂O₃(111), with 9.3 F per nm²; the atoms to which its halves are drawn: Y and O)", "what_changes": "the etchant", "here": "HBr"}, {"series": "A molecule parts over two of the surface's atoms (the etchant: HBr; the proton's relay: none; the atoms to which its halves are drawn: a cation and O)", "what_changes": "the surface and its site", "here": "fluorinated bixbyite Y₂O₃(111), with 9.3 F per nm²; Y and O"}], "method": {"slab": "The slab was cut from the bulk crystal, with 3 trilayers, of which the lowest is held. Some of the top layer's O were each exchanged for two F, at places that were sought with the learned potential PET-MAD and ranked in r²SCAN+rVV10. That layer is a disordered oxyfluoride, with one F in six below the plane of its Y, and one in the next trilayer. Its back is bare and relaxed. For this record DFT relaxed all but the 40 held atoms of the slab's 129 (Y₄₈O₆₃F₁₈), in a periodic cell of 14.97 by 14.97 Å at 120° (1.94 nm²) that is 25 Å high.", "dft": "Plane-wave PAW DFT in our DFT code, with a cutoff of 570 eV (around which the plane waves fade out), the Γ point alone, Gaussian smearing of 0.01 eV and a dipole correction. Each gas is one molecule in a box, at the same cutoff. Structures were converged on r²SCAN+rVV10's own forces, to 0.03 eV/Å unless a doubt says otherwise, by our optimiser, in which a learned potential only chooses the next point. Each energy is then a single point with a search for lower electronic states, magnetic ones included. The values in HSE06-D3(BJ), rev-vdW-DF2, RPBE and ωB97M-V are such single points on r²SCAN+rVV10's structures, and not those methods' own minima or saddles. RPBE has no dispersion term, so can put a state that dispersion binds, as it does a large adsorbed molecule, far too high. VASP 6.6.1 repeated r²SCAN+rVV10's single points, with its own PAW datasets and a cutoff of 600 eV.", "search": "Paths were searched with the potential PET-MAD (PET-MAD-S 1.6, learned from r²SCAN without spin), with D3(BJ) added. From 1 choice of reacting atoms it relaxed 80 poses with the bonds half made, tried to climb from 2 of them to saddles, and drove the bonds from 10 other starts, and found 10 paths, repeats included. One of the lowest paths was then tried in DFT. A lower path, or another reaction altogether, may exist. Any barrier between the gas and the path's start wasn't searched for in DFT. Beside those counts, a second search from 22 new starts, with another learned potential, offered DFT no further path.", "zero_point_terms": "They are harmonic, from the vibrations of 11 atoms at and around the reacting bonds, with all the others held."}, "known_errors": ["This sort of step hasn't been checked against measurements. Where 17 saddles from the same search were set against experiments, mostly for small molecules on silicon and metals, r²SCAN+rVV10's energy from the gas was off by 0.38 eV on average (70% of their mean size), and too low in 16.", "In a random 44 steps with a whole barrier, a harder search from another seed moved that by a mean 0.04 eV (3%), and lowered no highest saddle by over 0.05 eV, but in two it found only a barrier 0.3 or 0.5 eV (5 or 48%) higher. Of eight with a partial or stray path, it lowered one by 1.05 eV (75% of those barriers' mean). Of 11 with no barrier, it gave a saddle in one. ", "Energies are electronic ones, extrapolated to no smearing, with no zero-point, thermal or entropy terms and no spin–orbit coupling. They hold for this slab and coverage, and the slab's size wasn't varied for this case."], "doubts": ["Some of these results are doubtful; see the notes after them."], "reacting_bonds": {"mechanism_searched": "The molecule's Br is drawn towards Y, but may end elsewhere. Its H is drawn towards O, but may end elsewhere.", "site_and_mechanism": "over two bonded atoms", "bonds_to_break": ["Br130–H131"], "pairs_that_the_search_drew_together": ["Y105–Br130", "O119–H131"]}, "outcome": "No barrier was found along this path. DFT followed it downhill to the reacted state. It starts 0.24 eV below the reactants apart, with the gas's nearest atom 2.5 Å from one of the surface's.", "values": [{"quantity": "barrier from the path's start to its end", "definition": "No saddle was found, in r²SCAN+rVV10. The other methods didn't test that.", "eV": {"r²SCAN+rVV10": 0.0}}, {"quantity": "reaction energy", "definition": "The energy of the path's end less that of the reactants apart. It's negative where the step releases energy. The product is the minimum in which this path ends, and may not be the lowest.", "eV": {"r²SCAN+rVV10": -1.79, "HSE06-D3(BJ)": -1.86, "rev-vdW-DF2": -1.49, "RPBE": -1.0, "ωB97M-V": -1.8, "r²SCAN+rVV10 in VASP": -1.78}, "agreement": "The slab's 4 methods with dispersion agree on the sign, and span 0.37 eV, or 21% of r²SCAN+rVV10's value. RPBE, without dispersion, has the same sign as r²SCAN+rVV10.", "zero_point_term_to_add_eV": {"r²SCAN+rVV10": 0.15}}], "notes": ["A separate search over sites and conformers found no product of this equation alone that lies more than 0.05 eV below this path's."], "states": {"about": "All of these are r²SCAN+rVV10's, unless a key names another method. An atom's number is its place in the cell, and a bonded neighbour is any atom within about 1.3 times the sum of the covalent radii, which at a saddle can be a mere contact. Energies count from the surface before the step, with any arriving gas far away. Stiff vibrations are the harmonic ones above 1300 cm⁻¹, of the atoms around the reacting bonds alone. A slab's gap and edges are those of the whole thin slab at its k-points, surface states and underside included, so they aren't the material's own. Where a molecule has no bound empty level, its LUMO is a state of its box. The dipole is the whole cell's, and is positive where its positive end is on top.", "in_order": [{"state": "the surface before the step", "is": "a minimum", "bonded_neighbours_Å": {"Y105": "O86 2.20, O119 2.22, O81 2.28, O89 2.33, F116 2.29, F122 2.38", "O119": "Y100 2.16, Y98 2.21, Y105 2.22"}, "bader_charges_e": {"Y105": 2.28, "O119": -1.43}, "gap_eV": {"r²SCAN+rVV10": 3.58, "HSE06-D3(BJ)": 4.45}, "band_edges_from_the_vacuum_eV": {"r²SCAN+rVV10": {"highest_filled": -5.61, "lowest_empty": -2.03}, "HSE06-D3(BJ)": {"highest_filled": -6.28, "lowest_empty": -1.83}}, "dipole_e_Å": 0.11}, {"state": "the arriving gas", "is": "a molecule of HBr", "lengths_Å": {"Br130–H131": 1.42}, "stiff_vibrations_per_cm": [2637], "bonded_neighbours_Å": {"Br130": "H131 1.42", "H131": "Br130 1.42"}, "bader_charges_e": {"Br130": -0.13, "H131": 0.13}, "homo_lumo_gap_eV": {"r²SCAN+rVV10": 6.8, "HSE06-D3(BJ)": 7.31}}, {"state": "the path's start", "is": "no minimum, but the point from which DFT's free relaxation began, as the potential's search placed it", "energy_eV": -0.24, "lengths_Å": {"Br130–H131": 1.43, "Y105–Br130": 4.56, "O119–H131": 2.52}}, {"state": "the path's end", "is": "a minimum", "energy_eV": -1.79, "lengths_Å": {"Br130–H131": 2.24, "Y105–Br130": 2.82, "O119–H131": 0.98}, "stiff_vibrations_per_cm": [3414], "bonded_neighbours_Å": {"Y105": "O86 2.24, O89 2.29, O81 2.37, O119 2.53, F116 2.30, F122 2.38, Br130 2.82", "O119": "H131 0.98, Y100 2.27, Y98 2.31, Y105 2.53", "Br130": "Y105 2.82", "H131": "O119 0.98"}, "bader_charges_e": {"Y105": 2.26, "O119": -1.4, "Br130": -0.75, "H131": 0.6, "sum over the atoms from the gas": -0.15}, "gap_eV": {"r²SCAN+rVV10": 3.56, "HSE06-D3(BJ)": 4.24}, "dipole_e_Å": -0.57}]}, "structures": {"about": "Positions in Å of the reacting groups and the atoms that hold them, with the vacuum along +z. The minima and saddles are r²SCAN+rVV10's. The slab is periodic in its plane, so two bonded atoms may be printed a cell apart.", "the path's start": "O81 1.92 1.21 12.16; O86 0.19 4.27 12.30; O89 3.56 4.27 12.37; Y98 -1.71 3.15 12.92; Y100 0.01 0.13 12.94; Y105 1.77 3.15 13.35; F116 3.64 2.12 14.19; O119 -0.08 2.05 13.98; F122 1.85 5.35 14.22; Br130 0.65 2.70 17.74; H131 0.14 2.28 16.48", "the path's end": "O81 1.86 1.20 12.21; O86 0.17 4.19 12.36; O89 3.55 4.27 12.41; Y98 -1.78 3.18 12.86; Y100 0.02 0.02 12.86; Y105 1.84 3.20 13.48; F116 3.74 2.05 14.07; O119 -0.27 1.92 14.06; F122 1.84 5.50 14.12; Br130 1.51 3.08 16.27; H131 -0.04 2.07 15.01"}, "notes_on_the_results": {"doubts": ["The ending has many forms. This is the lowest that a search found in this cell, and an adsorbate may bring about a lower one. The slab's highest filled level lies in its lower half, about 0.6 eV inside the upper half's gap. The slab's lowest empty level lies in its lower half, about 0.6 eV inside the upper half's gap."]}, "run_times": ["search for the step's paths with the learned potential PET-MAD and D3(BJ) (131 atoms): 898 s on 16 vCPUs (AMD EPYC).", "starts for a second search with the learned potential PET-MAD and D3(BJ) (131 atoms): 409 s on 8 vCPUs (AMD EPYC).", "searches for saddles and their ends with a learned potential, and not DFT (131 atoms): 8 s on one shared H100.", "r²SCAN+rVV10 relaxation in our DFT code, with the learned potential PET-MAD choosing the steps, 2 runs (129 to 131 atoms): 151 to 175 s each on 16 vCPUs (Intel Xeon).", "r²SCAN+rVV10 single point in our DFT code, with a search for lower electronic states, 4 runs (129 to 131 atoms): 134 to 776 s each on 16 vCPUs (AMD EPYC, Intel Xeon).", "r²SCAN+rVV10 relaxation of a molecule in our DFT code, with the learned potential PET-MAD choosing the steps (2 atoms): 16 s on 8 vCPUs (AMD EPYC).", "r²SCAN+rVV10 single point of a molecule in our DFT code, with a search for lower electronic states (2 atoms): 19 s on 8 vCPUs (AMD EPYC).", "r²SCAN+rVV10 search for saddles and their ends in our DFT code, with the learned potential PET-MAD choosing the steps (131 atoms): 267 s on 16 vCPUs (AMD EPYC).", "search for the lowest product with the learned potential PET-MAD and D3(BJ) (131 atoms): 253 s on 16 vCPUs (Intel Xeon).", "rev-vdW-DF2 single point of a molecule in our DFT code, with a search for lower electronic states (2 atoms): 18 s on 8 vCPUs (AMD EPYC).", "RPBE single point of a molecule in our DFT code, with a search for lower electronic states (2 atoms): 8 s on 8 vCPUs (AMD EPYC).", "HSE06-D3(BJ) single point of a molecule in our DFT code, with a search for lower electronic states (2 atoms): 16 s on 8 vCPUs (AMD EPYC).", "ωB97M-V single point of a molecule in our DFT code, with a search for lower electronic states (2 atoms): 47 s on 8 vCPUs (AMD EPYC).", "rev-vdW-DF2 single point in our DFT code, with a search for lower electronic states, 2 runs (129 to 131 atoms): 110 to 111 s each on 16 vCPUs (AMD EPYC).", "RPBE single point in our DFT code, with a search for lower electronic states, 2 runs (129 to 131 atoms): 82 to 95 s each on 16 vCPUs (AMD EPYC).", "HSE06-D3(BJ) single point in our DFT code, with a search for lower electronic states (129 atoms): 485 s on 16 vCPUs (AMD EPYC).", "ωB97M-V single point in our DFT code, with a search for lower electronic states (129 atoms): 2,711 s on 16 vCPUs (AMD EPYC).", "HSE06-D3(BJ) single point in our DFT code, with a search for lower electronic states (131 atoms): 22 s on one H100.", "ωB97M-V single point in our DFT code, with a search for lower electronic states (131 atoms): 72 s on one H100.", "r²SCAN+rVV10 force constants by finite differences in our DFT code, 2 runs (129 to 131 atoms): 710 to 851 s each on 16 vCPUs (AMD EPYC).", "r²SCAN+rVV10 force constants by finite differences in our DFT code (2 atoms): 28 s on 8 vCPUs (AMD EPYC)."]}